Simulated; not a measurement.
{"reaction": "WCl4(OiPr)2 → WCl4(OiPr) + OiPr", "what": "Loss of OiPr from tetrachlorodiisopropoxotungsten as a radical, in the gas", "ligands": {"OiPr": "isopropoxo"}, "about": "Each species is calculated as one uncharged molecule in vacuum, in its lowest form found, whatever its form in a real solid, liquid or vapour. Molecules are chosen to fill series, and some have never been made.", "series": ["Loss of X from WCl4X2 as a radical, in the gas", "Loss of OiPr from W(OiPr)ₙCl₆₋ₙ as a radical, in the gas"], "method": {"program": "The DFT code, in Gaussian basis sets, with all electrons and scalar relativity (X2C).", "structures": "Shapes, conformers and spins were searched with the learned potential OrbMol-v2. The lowest few of each spin were then relaxed in PBE0-D3(BJ), which also gave the harmonic vibrations. That used x2c-TZVPPall on C and H, and the energies' basis on other atoms.", "energies": "Single points on those structures, each with a search for lower electronic states, in x2c-TZVPPall (quadruple zeta from K on) with added diffuse functions, and with no counterpoise correction. Open shells are unrestricted, and so is a singlet where that lowers it. Each species has the spin that is lowest in ωB97M-V, which is the main method. ωB97M(2) is a double hybrid. Its second-order term can fail badly for a partly filled d shell, above all in the first row.", "CCSD(T)": "On restricted Hartree–Fock orbitals, in x2c-TZVPPall, plus MP2's change on going to x2c-QZVPPall with added diffuse functions. Hf to Hg instead have cc-pwCVTZ-PP and cc-pwCVQZ-PP, with core potentials. The valence is correlated, with any shells just under it, and the rest is frozen. It isn't extrapolated to a complete basis.", "thermal_terms": "An ideal gas at 1 bar, of rigid rotors with PBE0-D3(BJ)'s unscaled harmonic vibrations. The entropy of modes under about 100 cm⁻¹ is damped by Grimme's formula. Only one conformer counts, so entropies and free energies of floppy molecules are rough. All the methods share these terms, and the spin–orbit shift.", "charges_and_bond_orders": "Intrinsic charges and spin populations come from the DFT code's own form of intrinsic atomic orbitals, and bond orders are Wiberg–Mayer indices in similar orbitals.", "spin_orbit_coupling": "Its shift is that of self-consistent two-component PBE0, in a triple-zeta basis with spin–orbit core potentials on heavy atoms. A light degenerate radical has its first-order lowering instead, and a free F, Cl or Br atom has its hydride's shift plus that lowering (an atom's from the DFT code's built-in PBE atom)."}, "check_against_measurements": "This reaction counts as unchecked, as the check had too few cases like it. On 30 measured transition metals' bond enthalpies (nearly all to F, Cl or methyl, and none of them to Zr or Hf), ωB97M-V is off by a mean of 18 kJ/mol (4.8%), and passes the marks that were set beforehand.", "check_of_the_search": "Of 139 random reactions that were searched again, with 2.5 times the effort and other random starts, 0 of 263 species and 2 of 32 saddles came out over 4 kJ/mol lower. The largest fall in a barrier was 41 kJ/mol (13%). The reaction enthalpies moved by a mean of 0.1 kJ/mol (0.04%). That leaves out 1 whose repeat hadn't ended.", "doubts": ["Some of these results are doubtful; see the notes after them."], "products_less_reactants": {"enthalpy_at_298_K_kJ_per_mol": {"ωB97M-V": 267.3, "PBE0-D3(BJ)": 279.2, "r²SCAN-D4": 302.9, "ωB97M(2)": 304.6, "CCSD(T)": 306.0}, "agreement": "The 5 values agree on its sign. They span 39 kJ/mol, or 14% of ωB97M-V's.", "its_parts_kJ_per_mol": {"ωB97M-V electronic energy": 283.0, "spin–orbit shift": -4.0, "PBE0-D3(BJ) zero-point energy": -13.1, "heating to 298 K": 1.3}, "PBE0-D3(BJ)_entropy_at_298_K_J_per_mol_K": 220, "ωB97M-V_Gibbs_energy_at_1_bar_kJ_per_mol": {"298 K": 202, "500 K": 156, "700 K": 110}, "D3(BJ)_dispersion's_part_of_PBE0's_value_kJ_per_mol": 24.0}, "the_broken_bond_in_PBE0-D3(BJ)": {"ligand": "OiPr", "distances_Å": {"W–O": 1.819}, "bond_order": 1.11, "relaxed_force_constant_N_per_m": 486, "ligand's_intrinsic_charge_e": -0.12, "ligand's_Bader_charge_e": -0.37, "electronic_energy_to_part_the_unrelaxed_fragments_kJ_per_mol": 421, "their_relaxation_afterwards_kJ_per_mol": {"the rest": -119, "the ligand": -7}}, "ceilings_on_the_rate": {"method": "A rough ceiling, as no path was searched: the equilibrium constant, times the rate at which the two products would rejoin if every collision of hard spheres 5 Å across did so, and at most kT/h. A barrier to rejoining, a change of spin or the need to line up makes the real rate lower, perhaps by powers of ten. It's the forward rate alone, in the high-pressure limit, so a small molecule at a reactor's pressure can be far slower, and a surface far faster. The rates aren't checked against measurements, and an error of 10 kJ/mol changes one 8-fold at 300 °C. The methods share their entropies, whose error can be tenfold too, and isn't in the spread.", "200 °C": {"log10_of_the_rate_per_s": {"ωB97M-V": -8.1, "PBE0-D3(BJ)": -9.4, "r²SCAN-D4": -12.0, "ωB97M(2)": -12.2, "CCSD(T)": -12.4}, "spread_across_methods_in_powers_of_ten": 4.3, "in_ωB97M-V": {"set_by": "the products' parting", "ΔH_kJ_per_mol": 266, "log10_of_the_prefactor_of_exp(−ΔH/RT)_per_s": 21.2}}, "300 °C": {"log10_of_the_rate_per_s": {"ωB97M-V": -3.0, "PBE0-D3(BJ)": -4.1, "r²SCAN-D4": -6.2, "ωB97M(2)": -6.4, "CCSD(T)": -6.5}, "spread_across_methods_in_powers_of_ten": 3.5, "in_ωB97M-V": {"set_by": "the products' parting", "ΔH_kJ_per_mol": 265, "log10_of_the_prefactor_of_exp(−ΔH/RT)_per_s": 21.2}}, "400 °C": {"log10_of_the_rate_per_s": {"ωB97M-V": 0.6, "PBE0-D3(BJ)": -0.3, "r²SCAN-D4": -2.1, "ωB97M(2)": -2.3, "CCSD(T)": -2.4}, "spread_across_methods_in_powers_of_ten": 3.0, "in_ωB97M-V": {"set_by": "the products' parting", "ΔH_kJ_per_mol": 264, "log10_of_the_prefactor_of_exp(−ΔH/RT)_per_s": 21.1}}}, "species": [{"species": "WCl4(OiPr)2", "name": "tetrachlorodiisopropoxotungsten", "formula": "C6H14Cl4O2W", "spin": "singlet", "starts_relaxed": {"by the learned potential": 32, "by DFT, until clearly higher": 4}, "in_PBE0-D3(BJ)": {"bonds_to_the_centre": [{"ligand": "Cl", "count": 2, "distances_Å": {"W–Cl": 2.36}, "bond_order": 0.75, "relaxed_force_constant_N_per_m": 165, "ligand's_intrinsic_charge_e": -0.38}, {"ligand": "Cl", "count": 2, "distances_Å": {"W–Cl": 2.296}, "bond_order": 0.86, "relaxed_force_constant_N_per_m": 216, "ligand's_intrinsic_charge_e": -0.3}, {"ligand": "OiPr", "count": 2, "distances_Å": {"W–O": 1.819}, "bond_order": 1.11, "relaxed_force_constant_N_per_m": 486, "ligand's_intrinsic_charge_e": -0.12}], "angles_degrees": {"Cl–W–Cl": [90, 180], "Cl–W–O": [85, 95], "O–W–O": [166]}, "centre's_charge_e": {"intrinsic": 1.59, "Bader": 2.83}, "dipole_moment_D": 1.45, "highest_filled_level_eV": -8.26, "orbital_gap_eV": 4.0, "zero_point_energy_kJ_per_mol": 533.0, "entropy_at_298_K_J_per_mol_K": 584, "strongest_harmonic_infrared_bands_[cm⁻¹,km/mol]": [[354, 138], [629, 134], [1024, 666], [1135, 251], [1193, 85]], "atoms_Å": "W 0.000 0.000 0.000; Cl 1.721 0.798 -1.404; Cl -0.950 -1.153 -1.826; Cl -1.672 -0.773 1.370; Cl 0.918 1.119 1.782; C 3.266 -2.318 0.083; C 1.860 -2.438 -0.459; C 1.238 -3.801 -0.254; O 1.048 -1.474 0.191; H 3.649 -1.309 -0.064; H 3.919 -3.019 -0.441; H 3.287 -2.554 1.148; H 1.843 -2.173 -1.522; H 1.227 -4.060 0.806; H 1.821 -4.552 -0.789; H 0.217 -3.817 -0.633; C -2.831 2.124 -1.877; C -1.328 2.203 -1.731; C -0.804 3.609 -1.540; O -0.948 1.430 -0.605; H -3.140 2.674 -2.767; H -3.323 2.564 -1.008; H -3.152 1.088 -1.978; H -0.841 1.734 -2.593; H 0.277 3.600 -1.409; H -1.264 4.073 -0.666; H -1.045 4.209 -2.419"}}, {"species": "WCl4(OiPr)", "name": "tetrachloro(isopropoxo)tungsten", "formula": "C3H7Cl4OW", "spin": "doublet", "⟨S²⟩_in_ωB97M-V": 0.754, "starts_relaxed": {"by the learned potential": 32, "by DFT, until clearly higher": 2}, "in_PBE0-D3(BJ)": {"bonds_to_the_centre": [{"ligand": "Cl", "count": 1, "distances_Å": {"W–Cl": 2.311}, "bond_order": 0.83, "relaxed_force_constant_N_per_m": 222, "ligand's_intrinsic_charge_e": -0.36}, {"ligand": "Cl", "count": 2, "distances_Å": {"W–Cl": 2.257}, "bond_order": 0.96, "relaxed_force_constant_N_per_m": 257, "ligand's_intrinsic_charge_e": -0.28}, {"ligand": "Cl", "count": 1, "distances_Å": {"W–Cl": 2.329}, "bond_order": 0.79, "relaxed_force_constant_N_per_m": 199, "ligand's_intrinsic_charge_e": -0.39}, {"ligand": "OiPr", "count": 1, "distances_Å": {"W–O": 1.781}, "bond_order": 1.22, "relaxed_force_constant_N_per_m": 518, "ligand's_intrinsic_charge_e": -0.08}], "angles_degrees": {"Cl–W–Cl": [88, 89, 121, 175], "Cl–W–O": [90, 95, 119, 120]}, "centre's_charge_e": {"intrinsic": 1.4, "Bader": 2.43}, "centre's_intrinsic_spin_population": 0.86, "dipole_moment_D": 4.95, "highest_filled_level_eV": -6.5, "orbital_gap_eV": 2.77, "zero_point_energy_kJ_per_mol": 272.0, "entropy_at_298_K_J_per_mol_K": 505, "strongest_harmonic_infrared_bands_[cm⁻¹,km/mol]": [[360, 135], [403, 117], [1027, 536], [1114, 132], [3149, 32]], "atoms_Å": "W 0.000 0.000 0.000; Cl -0.797 -2.107 0.511; Cl -2.114 0.659 -0.439; Cl 0.858 0.147 2.083; Cl 0.693 2.192 -0.375; C 2.852 -1.284 -2.701; C 1.872 -0.167 -2.445; C 0.977 0.155 -3.615; O 1.042 -0.561 -1.331; H 3.438 -1.502 -1.809; H 2.329 -2.190 -3.010; H 3.534 -0.988 -3.499; H 2.384 0.736 -2.098; H 0.413 -0.726 -3.923; H 1.589 0.487 -4.455; H 0.283 0.956 -3.360"}}, {"species": "OiPr", "name": "isopropoxyl radical", "formula": "C3H7O", "smiles": "CC(C)[O]", "spin": "doublet", "⟨S²⟩_in_ωB97M-V": 0.754}], "notes_on_the_results": {"doubts": ["ωB97M-V's reaction energy is 39 kJ/mol below CCSD(T)'s 322 (both electronic), so the main value is unsure."]}, "run_times": ["search over shapes, conformers and spins, with the learned potential OrbMol-v2, 3 runs (11 to 27 atoms): 14 to 302 s each on 4 vCPUs (AMD EPYC).", "PBE0-D3(BJ) relaxations and vibrations, in the DFT code (27 atoms): 1,357 s on 16 vCPUs (Intel Xeon).", "single points in four functionals, with PBE0's charges and bond orders, in the DFT code (27 atoms): 209 s on 16 vCPUs (AMD EPYC).", "PBE0-D3(BJ) relaxations and vibrations, in the DFT code (16 atoms): 2,237 s on 8 vCPUs (AMD EPYC).", "single points in four functionals, with PBE0's charges and bond orders, in the DFT code (16 atoms): 523 s on 8 vCPUs (AMD EPYC).", "PBE0-D3(BJ) relaxations and vibrations, in the DFT code (11 atoms): 35 s on 4 vCPUs (AMD EPYC).", "single points in four functionals, with PBE0's charges and bond orders, in the DFT code (11 atoms): 49 s on 4 vCPUs (AMD EPYC).", "PBE0 single points without and with spin–orbit coupling, in the DFT code (27 atoms): 29 s on 16 vCPUs (AMD EPYC).", "CCSD(T) in a triple-zeta basis, and MP2 in a quadruple-zeta one, in the DFT code (27 atoms): 63 s on one H200.", "PBE0 single points without and with spin–orbit coupling, in the DFT code (16 atoms): 218 s on 8 vCPUs (AMD EPYC).", "CCSD(T) in a triple-zeta basis, and MP2 in a quadruple-zeta one, in the DFT code (16 atoms): 180 s on one H100.", "PBE0 single points without and with spin–orbit coupling, in the DFT code (11 atoms): 33 s on 4 vCPUs (AMD EPYC).", "CCSD(T) in a triple-zeta basis, and MP2 in a quadruple-zeta one, in the DFT code (11 atoms): 95 s on 8 vCPUs (AMD EPYC).", "PBE0-D3(BJ) single points of the two unrelaxed fragments, in the DFT code (16 atoms): 61 s on 8 vCPUs (AMD EPYC)."]}